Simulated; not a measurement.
{"formula": "CaTi2O5", "space_group": "Pbam", "property": "surface energy and band edges", "of": {"face": "(1 0 0)", "termination": "2 O, with Ca at 0.16 Å and TiO2 at 0.37 Å beneath it as cut"}, "method": {"name": "r²SCAN on a slab, with HSE06 for the band edges that are marked so", "program": "dft", "known_error": "In our tests on ten faces, ionisation energies were on average 0.4 eV off in HSE06 and 0.8 in r²SCAN, and up to 1.1 and 1.7 too low (MgO), and seven faces' affinities 0.3 and 0.4 eV off on average, and up to 0.9 and 1.2; the surface energy is untested."}, "notes": ["The band edges are the crystal's own, and leave out the face's states in the gap.", "The cut breaks 12.0 Ca–O (2.45 to 2.51 Å) and 4.0 Ti–O (1.81 Å) bonds per nm², for the two new faces together.", "The slab is bare and stoichiometric. A learned potential (PET-OMat) chose its cut and starting positions, from which r²SCAN relaxed it, with its middle held. A reconstruction may have been missed.", "The remaining notes are on the crystal's structure and ground state.", "In a wide-gap oxide of Ti, V, Nb, Ta, Mo or W, the gap in r²SCAN is typically 0 to 15% below the measured edge of absorption, by our tests."], "caution": "Some of these results are doubtful; see the notes after them.", "structure": {"cell": {"a": 7.559, "b": 8.531, "c": 5.854}, "sites": [["Ca", "4g", 0.1362, 0.3353, 0], ["Ti", "4e", 0, 0, 0.2407], ["Ti", "4h", 0.1152, 0.6424, 0.5], ["O", "4f", 0, 0.5, 0.2871], ["O", "4g", 0.1566, 0.0564, 0], ["O", "4h", 0.1585, 0.0742, 0.5], ["O", "8i", 0.1046, 0.7946, 0.2606]], "relaxed_in": "r²SCAN", "starting_structure": "a guess, made by putting other elements into another crystal's structure, and relaxing or resizing it with learned potentials", "slab": {"atoms": 192, "thickness_A": 22.7, "surface_cell": {"a": 5.85, "b": 17.06, "gamma": 90.0}}}, "values": {"surface_energy_J_per_m2": 1.1, "ionisation_energy_eV": 7.33, "electron_affinity_eV": 4.23, "ionisation_energy_hse06_eV": 8.09, "electron_affinity_hse06_eV": 3.79, "gap_at_face_eV": 2.87, "filled_surface_states_above_valence_top_eV": 0.23, "tensile_surface_stress_averaged_over_directions_N_per_m": 0.2, "outer_atoms_move_out_from_slab_middle_A": {"O": {"least": 0.0, "greatest": 0.15}}}, "ground_state": {"method": "r²SCAN", "program": "dft", "energy_above_hull_meV_per_atom": 0, "magnetic_order": "none"}, "notes_on_the_results": {"notes": ["Relaxing forms new Ti–O bonds of 1.99 Å in place of severed ones.", "The surface stress isn't converged with thickness: a thinner slab gives -0.1 N/m."]}, "run_times": {"this_property": ["The learned potential PET-OMat, first guess at the structure, which DFT may not use (32 atoms): 13 s on 4 vCPUs (AMD EPYC).", "The learned potential PET-OMat, screening and relaxations of candidate slabs, 3 runs (at most 128 atoms): from 3.8 min (1 face) to 16 min (13 faces) on 16 vCPUs (AMD EPYC), summing to 25 min.", "r²SCAN relaxation in a fixed cell, 6 runs (cell with vacuum): from 32 s (64 atoms, 9 k-points, 8 steps) to 3.2 min (192 atoms, 3 k-points, 11 steps) on 16 vCPUs (AMD EPYC), summing to 8.3 min.", "r²SCAN single point, 10 runs: from 14 s (64 atoms, 6 k-points, cell with vacuum) to 3.4 min (192 atoms, 8 k-points, cell with vacuum) on 16 vCPUs (AMD EPYC), summing to 9.9 min.", "r²SCAN single point, 2 runs (32 atoms, 36 k-points): 23 to 26 s each on 4 vCPUs (AMD EPYC).", "r²SCAN single point with band energies, 3 runs (cell with vacuum): from 80 s (96 atoms, 12 k-points, bands at 29 k-points) to 5.7 min (192 atoms, 8 k-points, bands at 22 k-points) on 16 vCPUs (AMD EPYC), summing to 9.4 min.", "r²SCAN single point with band energies, 2 runs (32 atoms, bands at 1 k-point): 17 s (24 k-points) and 19 s (16 k-points) on 4 vCPUs (AMD EPYC).", "HSE06 single point with band energies (32 atoms, 16 k-points, bands at 4 k-points): 34 s on 16 vCPUs (AMD EPYC).", "HSE06 single point, 3 runs (cell with vacuum): from 78 s (64 atoms, 6 k-points) to 4.3 min (128 atoms, 3 k-points) on 16 vCPUs (AMD EPYC), summing to 9.0 min.", "Together these used 17 vCPU-hours.", "These runs were for 3 cuts of its faces together."]}}